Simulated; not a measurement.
{"formula": "Eu2Zn(BO3)2", "space_group": "C2/m", "property": "relaxed structure and formation energy", "method": {"name": "r²SCAN", "program": "dft", "known_error": "On oxides and halides in our tests, it missed measured formation enthalpies by 0.07 eV per atom and volumes by 1% on average. Its competing phases and elements may have used any of our builds. Put on one zero, their energies agreed within 0.13 meV per atom in nine of ten, but about one magnetic run in fifty ended in another state."}, "notes": ["A learned potential took the relaxation's first steps, and DFT finished it. No distortion of lower symmetry was looked for, except any that an order of spins or orbitals brings, so the crystal may be unstable against one.", "The hull is built from a list of measured and predicted phases of these elements, in the same method. Most of those were relaxed by a learned potential and then loosely by DFT, which in a few left the potential's cell as it was.", "A label such as O1 counts that element's sites, in the structure's order.", "Our list of phases has no other structure of this formula, so none was compared.", "r²SCAN can make the volume of a compound of divalent Eu 5% too small.", "r²SCAN can choose the wrong magnetic order, or give one to a crystal that really has none."], "caution": "Some of these results are doubtful; see the notes after them.", "structure": {"cell": {"a": 9.147, "b": 5.111, "c": 6.065, "beta": 118.06}, "sites": [["Eu", "4i", 0.2064, 0, 0.6834], ["Zn", "2a", 0, 0, 0], ["B", "4i", 0.4433, 0, 0.2348], ["O", "4i", 0.2772, 0, 0.1607], ["O", "8j", 0.0308, 0.2675, 0.2734]], "relaxed_in": "r²SCAN", "before_relaxation": {"source": "a calculated one from the Open Quantum Materials Database", "space_group": "C2/m", "cell": {"a": 8.879, "b": 5.049, "c": 5.914, "beta": 118.13}, "sites": [["Eu", "4i", 0.2052, 0, 0.6866], ["Zn", "2a", 0, 0, 0], ["B", "4i", 0.4471, 0, 0.2439], ["O", "4i", 0.2745, 0, 0.1537], ["O", "8j", 0.0386, 0.2657, 0.2885]]}}, "values": {"formation_energy_eV_per_atom": -2.718, "energy_above_hull_meV_per_atom": 73, "cohesive_energy_eV_per_atom": 5.92, "band_gap_eV": 0.42, "gap_is_direct": true, "least_direct_gap_eV": 0.42, "density_g_per_cm3": 6.46, "volume_Å3_per_atom": 11.37, "magnetic_order": "ferromagnetic", "kind_of_order_is_decided_in_this_method": true, "net_moment_μB_per_formula_unit": 14.0, "dimensions_of_bonding": 3, "is_polar": false, "nearest_neighbours_Å": {"B–O": 1.37, "Zn–O": 2.06, "Eu–O": 2.58}, "neighbours": {"Eu": "9 O at 2.58 to 2.70 Å, 4 B (1 at 3.00, 1 at 3.01 and 2 at 3.05 Å), 1 Zn at 3.26 Å and 1 Eu at 3.36 Å [3 more O at 3.52 to 3.61 Å]", "Zn": "6 O (4 at 2.06 and 2 at 2.25 Å) [ZnO₆ octahedron, angles 83 to 97°]", "B": "3 O (1 at 1.37 and 2 at 1.39 Å) and 4 Eu (1 at 3.00, 1 at 3.01 and 2 at 3.05 Å)", "O1": "1 B at 1.37 Å, 1 Zn at 2.25 Å (B–O–Zn 174°) and 3 Eu (1 at 2.65 and 2 at 2.70 Å)", "O2": "1 B at 1.39 Å, 1 Zn at 2.06 Å (B–O–Zn 126°) and 3 Eu (1 at 2.58, 1 at 2.62 and 1 at 2.68 Å)"}, "lowest_mixture_of_other_formulas": [{"formula": "Eu12O3(BO3)8", "space_group": "P-62m", "share_of_atoms": 0.593, "formation_energy_eV_per_atom": -3.142, "structure_is_by_analogy": true}, {"formula": "Eu3B8O16", "space_group": "P-1", "share_of_atoms": 0.273, "formation_energy_eV_per_atom": -2.88, "structure_is_by_analogy": true}, {"formula": "ZnO", "space_group": "P6_3mc", "share_of_atoms": 0.086, "formation_energy_eV_per_atom": -1.636, "structure_is_from": "the Materials Project"}, {"formula": "Zn", "share_of_atoms": 0.048}], "energy_above_that_mixture_meV_per_atom": 73}, "notes_on_the_results": {"notes": ["Through its 9 O, Eu shares faces with 1 Eu and 1 Zn, edges with 4 Eu, 3 Zn and 3 B, and corners with 6 Eu and 3 B. Through its 6 O, Zn shares faces with 2 Eu, edges with 6 Eu, and corners with 6 B. Through its 3 O, B shares edges with 3 Eu, and corners with 3 Eu and 3 Zn.", "The formation energy is relative to distorted bcc Eu (antiferromagnetic in r²SCAN), hcp Zn, α-rhombohedral B and O₂ molecules.", "Going by its formulas, the lowest mixture of competing phases holds more trivalent Eu than the crystal does. r²SCAN binds that ion too weakly, and so puts the crystal too low against that mixture.", "The band gap is direct, at Γ. Both edges of the gap belong to the majority spin. The valence bands are as high at the zone-boundary point k = (0, 0, 0.5), to within 0.01 eV. r²SCAN puts europium's filled 4f states too high, so the real gap may be much wider than r²SCAN's. Here k is in the reciprocal axes of the conventional cell."]}, "run_times": {"relaxation_and_ground_state": ["The learned potential PET-OMat, first guess at the structure, which DFT may not use (11 atoms): 7 s on 4 vCPUs (AMD EPYC).", "r²SCAN single point, 6 runs (11 atoms, spin-polarised): from 12 s (100 k-points, light settings) to 19 s (120 k-points, light settings) on 4 vCPUs (Intel Xeon), summing to 93 s.", "r²SCAN single point, 14 runs (spin-polarised): from 4 s (22 atoms, 50 k-points, light settings) to 33 s (22 atoms, 180 k-points) on 16 vCPUs, summing to 3.3 min.", "r²SCAN relaxation (11 atoms, 144 k-points, spin-polarised, 7 steps): 8 s on 16 vCPUs (AMD EPYC).", "r²SCAN single point with band energies, 2 runs (11 atoms, 360 k-points, spin-polarised): 8 s (bands at 22 k-points) and 17 s (bands at 283 k-points) on 16 vCPUs (AMD EPYC).", "Together these used 68 vCPU-minutes."]}}